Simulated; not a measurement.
{"material": "amorphous Si₅₁B₃₆Y₁₃ oxide", "nominal_atomic_percent": {"B": 13.07, "O": 63.7, "Si": 18.51, "Y": 4.72}, "how_its_cells_were_made": "The learned potential PET-MAD-S 1.6 cooled 6 melts of about 101 atoms (starting temperature 3800 to 4400 K) at 100 to 120 K/ps, with its pressure corrected to DFT's, to 45% of their starting temperature, and then to 300 K in a few ps. VASP, in r²SCAN+rVV10 without spin, then relaxed each glass's atoms and volume at 0 K. Springs kept the hot anions from pairing. So fast a quench leaves more disorder than a real glass has, and the composition may really crystallise or unmix.", "caution": "Some of these results are doubtful; see the notes after them.", "cell": "Number 1 of 6. One cell's values scatter about the glass's.", "atoms_in_the_cell": {"B": 13, "O": 63, "Si": 18, "Y": 5}, "structure": {"method": "A learned potential's quench, last relaxed in r²SCAN+rVV10 by our DFT code.", "cubic_cell_side_angstrom": 11.097, "positions_angstrom": {"B": [[4.16, 5.26, 10.79], [5.84, 5.03, 8.91], [2.92, 2.5, 7.19], [0.68, 5.66, 0.69], [7.81, 11.09, 1.41], [10.59, 5.67, 6.07], [0.82, 4.22, 9.82], [7.86, 3.62, 2.9], [9.67, 10.27, 6.46], [1.18, 5.77, 7.97], [9.41, 0.25, 9.5], [3.46, 0.15, 4.63], [9.33, 8.46, 3.08]], "O": [[3.71, 6.52, 10.63], [1.88, 8.64, 5.18], [4.47, 11.02, 5.31], [8.89, 2.34, 6.73], [4.33, 5.93, 5.79], [5.32, 5.3, 3.45], [9.03, 2.99, 3.35], [3.89, 4.63, 0.87], [1.73, 2.08, 6.79], [8.4, 0.76, 8.8], [1.33, 5.07, 10.72], [6.67, 3.07, 3.21], [10.51, 10.56, 9.12], [8.02, 9.78, 1.02], [0.26, 3.02, 10.28], [5.03, 10.33, 8.12], [6.69, 0.59, 0.94], [9.38, 5.47, 10.13], [5.79, 4.65, 7.6], [9.45, 6.45, 5.8], [5.18, 3.47, 5.33], [10.68, 0.03, 6.28], [6.42, 1.11, 7.1], [5.74, 1.24, 9.63], [6.23, 8.09, 1.66], [5.91, 9.26, 10.37], [7.26, 2.93, 11.04], [4.83, 4.63, 9.77], [9.57, 0.49, 10.86], [3.23, 8.93, 9.73], [4.69, 2.14, 0.62], [5.61, 7.74, 4.26], [8.35, 10.78, 6.46], [10.62, 2.22, 1.47], [10.65, 4.51, 5.37], [10.87, 5.02, 1.46], [9.88, 8.93, 6.55], [2.15, 6.6, 8.46], [10.04, 7.72, 2.1], [6.89, 5.72, 9.39], [0.09, 9.38, 0.44], [1.05, 6.97, 0.8], [7.96, 7.65, 10.7], [3.22, 6.93, 3.57], [8.7, 0.61, 2.26], [0.44, 6.19, 6.92], [8.89, 7.2, 8.27], [0.64, 6.55, 3.93], [8.11, 4.74, 2.19], [3.87, 1.65, 7.77], [4.74, 7.65, 8.46], [6.76, 9.9, 3.69], [4.02, 3.06, 2.98], [3.28, 3.85, 7.07], [10.83, 1.25, 3.92], [1.38, 8.73, 2.7], [9.84, 9.51, 3.67], [2.15, 2.7, 1.16], [0.84, 4.52, 8.5], [2.41, 0.38, 3.98], [7.35, 8.12, 6.35], [8.19, 7.71, 3.41], [1.09, 0.64, 11.06]], "Si": [[8.06, 1.12, 7.25], [5.2, 0.89, 8.18], [4.59, 6.49, 4.28], [3.7, 3.12, 1.39], [8.29, 6.5, 9.59], [4.8, 9.13, 9.2], [5.28, 3.71, 3.74], [0.39, 8.23, 1.52], [6.15, 1.8, 0.01], [6.69, 8.39, 3.2], [4.64, 4.49, 6.48], [3.31, 7.33, 9.29], [0.82, 2.15, 0.48], [10.99, 10.71, 10.7], [1.81, 7.63, 3.96], [7.0, 8.69, 0.36], [9.79, 1.64, 2.79], [8.82, 7.68, 6.73]], "Y": [[9.92, 5.65, 3.4], [6.31, 9.87, 5.76], [9.12, 3.88, 0.33], [0.61, 10.25, 4.51], [10.9, 2.33, 5.91]]}}, "density": {"method": "The volume that VASP's r²SCAN+rVV10 gave after the learned potential's quench.", "known_error": "It was 4% from the measured density (root mean square) in 45 oxide glasses and dense films.", "g_per_cm3": 2.55}, "thermal_conductivity": {"method": "Calculated by the harmonic theory of Allen and Feldman, in r²SCAN+rVV10 without spin, by our plane-wave PAW DFT code. That relaxed the cell's atoms again at its volume, to 0.003 eV/Å, and found its force constants by perturbation theory, at 500 eV and Γ. They were interpolated to 4×4×4 wavevectors, with the long-ranged forces of the Born charges. A mode's diffusivity sums its couplings to the others by the heat flux, and we gave that sum's delta function a Gaussian's standard deviation of 1.6 meV, which is four spacings of the lower half of the modes. The modes have Bose–Einstein statistics, and the structure is frozen at every temperature. Anharmonicity, the long free paths of sound waves, any electrons' heat and a film's interfaces are left out.", "known_error": "It usually reads low, and it failed its check on films. For about 55 bulk oxide glasses at room temperature, it gave a median 0.8 of the measured value, and 0.65 to 1.1 for eight in ten. About a quarter of those were measured as diffusivities, which we multiplied by our own heat capacities. For 19 oxide and nitride films the median was 0.8 too, but that range was 0.5 to 1.6, and it predicted the changes between one laboratory's films no better than assuming none. In–Zn and In–Ga–Zn oxides read 0.45 to 0.75, and no oxide of Hf or Zr could be checked. Other temperatures are nearly unchecked, and the cold values can be much lower still, as Si₃N₄'s was at 100 K.", "at_300_k_w_per_m_k": 0.689, "along_x_y_and_z_at_300_k_w_per_m_k": [0.699, 0.716, 0.651], "by_temperature_w_per_m_k": {"100 K": 0.385, "150 K": 0.503, "200 K": 0.584, "250 K": 0.644, "300 K": 0.689, "400 K": 0.752, "500 K": 0.794, "600 K": 0.822}}, "dielectric_response": {"method": "Perturbation theory in r²SCAN+rVV10 by our DFT code, on a shifted 2×2×2 mesh, with the ions' part from the harmonic modes at Γ. One soft mode can dominate that part in a cell.", "known_error": "These weren't themselves checked against measurements. In 356 oxide cells both constants were a median 2% above those of a method in VASP, whose static constant erred by about 25% against measured oxides. That one was 1.6 to 1.8 times too high for five of nine films with much La or Zr, and only 0.4 to 0.6 of the four highest measured constants, those of Nb₂O₅, SrTa₂O₆, LaLuO₃ and a bismuth borate.", "electronic_dielectric_constant": 2.38, "static_dielectric_constant": 5.18, "mean_born_charges_e": {"B": 2.19, "O": -1.66, "Si": 3.26, "Y": 3.52}}, "notes_on_the_results": {"caution": ["In this cell, as last relaxed in r²SCAN+rVV10 by our DFT code, boron has only two neighbours within 2 Å at 1 of 13 sites. The learned potential's fast quench often leaves such atoms, which a real glass needn't have. In r²SCAN+rVV10, cells with them typically have a harmonic mode at 1,800 to 2,100 cm⁻¹, which cells without them lack."]}, "run_times": ["r²SCAN+rVV10 relaxation, perturbation theory with a field and Allen–Feldman sums in our DFT code (99 atoms): 385 s on 16 vCPUs (AMD EPYC)."]}